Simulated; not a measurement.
{"formula": "Ca4Pt3", "space_group": "R-3m", "property": "orbital make-up of the electronic states", "method": {"name": "r²SCAN, with Löwdin's projections of the states", "program": "our DFT code", "known_error": "In our tests on 61 crystals, our DFT code and VASP agreed within 0.05 eV on a centre and 1 point on a share nine times in ten, but another choice of orbitals often changes a share by 10 to 60% of itself, and typically moves a centre by 0.1 eV, or by 0.3 for an early metal's d and 0.7 for a metal's p."}, "notes": ["Our DFT code projects the states on free atoms' orbitals, made orthogonal by Löwdin's method, and our own script averages over energy, so counts and shares are approximate.", "A shell's centre is the mean energy of the middle 80% of its filled states, over all its element's atoms, and its marks are the means around their 10% and 90% points. Its count includes its share of the bonds, so a formally empty shell has one too.", "Energies are from the Fermi level, and states are counted down to −12 eV. A shell may have gaps between its marks, so its centre is a mean and needn't be a level. Weight in a distant band can pull a mark far out, and the centre too.", "Densities of states are of both spins, and are converged to about 5%, except beside narrow peaks and in dips. Those at the Fermi level are averaged over about 0.1 eV, so beside a steep edge they take in its tail.", "The empty d shell of Ca is projected on for the shares, and not for the counts.", "The d shell of Ca is wide enough to take in part of the neighbours' states, so its weight at the Fermi level can be too high.", "These states are calculated without spin–orbit coupling, which would split Pt 5d."], "caution": "Some of these results are doubtful; see the notes after them.", "structure": {"cell": {"a": 4.902, "c": 23.992}, "sites": [["Ca", "6c", 0, 0, 0.1246], ["Ca", "6c", 0, 0, 0.3748], ["Pt", "3a", 0, 0, 0], ["Pt", "6c", 0, 0, 0.25]], "relaxed_in": "r²SCAN", "starting_structure": "a calculated one from the Alexandria database"}, "values": {"filled_shells": {"Pt 5d": {"electrons_per_atom": 9.5, "centre_eV": -2.9, "lower_mark_eV": -3.7, "upper_mark_eV": -2.1}}, "states_at_the_fermi_level_per_eV_per_atom": 0.35, "mean_states_per_eV_per_atom_in_ranges_from_the_fermi_level": {"−1.5 to 0 eV": 0.19, "−0.3 to 0 eV": 0.28, "0 to 0.3 eV": 0.36, "0 to 1.5 eV": 0.52}, "shares_at_the_fermi_level_percent": {"Ca 3d": 43, "Pt 5d": 11, "the rest": 46}, "states_at_the_fermi_level_per_eV_per_atom_of_its_element": {"Ca 3d": 0.27, "Pt 5d": 0.091}}, "ground_state": {"method": "r²SCAN", "program": "our DFT code", "energy_above_hull_meV_per_atom": 27, "magnetic_order": "none"}, "notes_on_the_results": {"notes": ["Within 1.5 eV of the Fermi level the density of states, per eV and atom and averaged over about 0.1 eV, is highest (0.71) at +0.60 eV. Within 1.5 eV of the Fermi level it is lowest (0.036) at −1.35 eV.", "The rest of the states lies in shells that aren't named, such as most elements' outer s, or in no orbital, as between the atoms. At the Fermi level it is so large that the named shells are a poor description. Most metals' empty p shells aren't projected on, so their neighbours' counts and shares take in part of that weight."]}, "run_times": {"this_property": ["Our DFT code, r²SCAN single point with density of states, 2 runs (7 atoms, 9×9×9 k-mesh, 16×16×16 k-mesh for the density of states): 21 to 26 s each on 16 vCPUs (Intel Xeon).", "Of these, the runs added for the analysis of the shells (methods run: r²SCAN) used 5.6 vCPU-minutes.", "Of these, the runs added for the analysis of the Fermi level (methods run: r²SCAN) used 6.9 vCPU-minutes.", "A calculation may also rest on runs that weren't added for it."]}}